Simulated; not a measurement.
{"series": "Capture at the (+1/0) level of defects on a site of Zr in Hf₀.₅Zr₀.₅O₂ in hafnia's polar orthorhombic form, with Hf and Zr in alternate (001) planes", "what_changes": "the atom that is put in", "about": "These values are gathered from the members' own records, and the series may have further members that aren't given here. A pair of members is compared in the methods that have both. The methods disagree on it if two put it in opposite orders, each by more than any stated margin, and it's otherwise too close to tell if one is within that margin. Signs are counted likewise. A percentage is null where the mean size is within the margin. Agreement between methods doesn't show that they're right.", "quantities": [{"quantity": "the level above the valence band, in eV", "methods_and_checks": ["DFT, in supercells of 120 to 224 sites, with the screened hybrid HSE06, r²SCAN with 1/ε∞ of exact exchange (DD-r²SCAN), the middle-range hybrid HISS and plain r²SCAN. Each has its own band edges and its own curves, along the line between the two charges' minima. A small v is a vacancy. HSE06's levels passed their lab check, missing 55 measured ones, mostly in Si, Ge and GaN, by 0.13 eV on average (10% of the gap), while HISS's and r²SCAN's failed it. HSE06's differences within a host missed by 0.14 eV, nearly their own mean size, its only three in oxides were about 0.4 eV too shallow, and no gate oxide or silicon nitride was checked."], "members": [{"member": "Al_Zr", "note": "Its own record has further notes. It's outside the gap in r²SCAN. The search for starts, in HSE06 or r²SCAN, met a state well under its own lowest Al_Zr(+1), at this charge or another, in which the host had rearranged further or another defect had formed. That state wasn't taken as a start. The search for starts, in HSE06 or r²SCAN, met a state well under its own lowest Al_Zr(0), at this charge or another, in which the host had rearranged further or another defect had formed. That state wasn't taken as a start.", "HSE06": 0.54, "DD-r²SCAN": 0.95, "HISS": 1.06, "r²SCAN": -0.1}, {"member": "Y_Zr", "note": "Its own record has further notes. It's outside the gap in r²SCAN. The search for starts, in HSE06 or r²SCAN, met a state well under its own lowest Y_Zr(+1), at this charge or another, in which the host had rearranged further or another defect had formed. That state wasn't taken as a start. The search for starts, in HSE06 or r²SCAN, met a state well under its own lowest Y_Zr(0), at this charge or another, in which the host had rearranged further or another defect had formed. That state wasn't taken as a start.", "HSE06": 0.44, "DD-r²SCAN": 0.83, "HISS": 0.94, "r²SCAN": -0.14}, {"member": "La_Zr", "note": "Its own record has further notes. It's outside the gap in r²SCAN. The search for starts, in HSE06 or r²SCAN, met a state well under its own lowest La_Zr(+1), at this charge or another, in which the host had rearranged further or another defect had formed. That state wasn't taken as a start. The search for starts, in HSE06 or r²SCAN, met a state well under its own lowest La_Zr(0), at this charge or another, in which the host had rearranged further or another defect had formed. That state wasn't taken as a start.", "HSE06": 0.54, "DD-r²SCAN": 0.91, "HISS": 0.99, "r²SCAN": -0.05}], "agreement": {"margin": 0.03, "all methods": {"on_each_member's_sign": {"agree": 0, "disagree": 3}, "on_each_pair's_order": {"agree": 2, "disagree": 1}}, "DD-r²SCAN against HSE06": {"on_each_member's_sign": {"agree": 3, "disagree": 0}, "on_each_pair's_order": {"agree": 2, "disagree": 0, "too_close_to_tell": 1}, "mean_difference": 0.39, "mean_absolute_difference_as_percent_of_the_mean_size": 77.0, "mean_absolute_difference_in_changes_between_members_as_percent_of_their_mean_size": 40.0}, "HISS against HSE06": {"on_each_member's_sign": {"agree": 3, "disagree": 0}, "on_each_pair's_order": {"agree": 2, "disagree": 0, "too_close_to_tell": 1}, "mean_difference": 0.49, "mean_absolute_difference_as_percent_of_the_mean_size": 96.7, "mean_absolute_difference_in_changes_between_members_as_percent_of_their_mean_size": 70.0}, "r²SCAN against HSE06": {"on_each_member's_sign": {"agree": 0, "disagree": 3}, "on_each_pair's_order": {"agree": 2, "disagree": 0, "too_close_to_tell": 1}, "mean_difference": -0.603, "mean_absolute_difference_as_percent_of_the_mean_size": 119.1, "mean_absolute_difference_in_changes_between_members_as_percent_of_their_mean_size": 60.0}}}, {"quantity": "the mean of the two charges' relaxation energies, in eV", "methods_and_checks": ["DFT, in supercells of 120 to 224 sites, with the screened hybrid HSE06, r²SCAN with 1/ε∞ of exact exchange (DD-r²SCAN), the middle-range hybrid HISS and plain r²SCAN. Each has its own band edges and its own curves, along the line between the two charges' minima. A small v is a vacancy. These missed their lab check: 20 in HSE06, mostly in GaN, were too large by 0.17 eV on average (53% of their mean), as an offset and not a factor, though changes within a host were good to 28%."], "members": [{"member": "Al_Zr", "note": "Its own record has further notes. HSE06's, DD-r²SCAN's and r²SCAN's rest on an extended curve.", "HSE06": 1.18, "DD-r²SCAN": 1.29, "HISS": 1.43}, {"member": "Y_Zr", "note": "Its own record has further notes. HSE06's, DD-r²SCAN's and r²SCAN's rest on an extended curve.", "HSE06": 1.09, "DD-r²SCAN": 1.2, "HISS": 1.34, "r²SCAN": 0.69}, {"member": "La_Zr", "note": "Its own record has further notes. HSE06's, DD-r²SCAN's and r²SCAN's rest on an extended curve.", "HSE06": 1.22, "DD-r²SCAN": 1.26, "HISS": 1.37}]}, {"quantity": "the classical barrier to capturing a hole, in eV, where the level is in the gap and the curves give one under 2.5", "methods_and_checks": ["DFT, in supercells of 120 to 224 sites, with the screened hybrid HSE06, r²SCAN with 1/ε∞ of exact exchange (DD-r²SCAN), the middle-range hybrid HISS and plain r²SCAN. Each has its own band edges and its own curves, along the line between the two charges' minima. A small v is a vacancy. These missed their lab check: half of 16 in HSE06 were 0.12 to 2.3 eV where the measured activation energy is under 0.09, so a high one doesn't show that the real capture is slow."], "members": [{"member": "Al_Zr", "note": "Its own record has further notes. HSE06's and DD-r²SCAN's rest on an extended curve.", "HSE06": 0.08, "DD-r²SCAN": 0.02, "HISS": 0.02}, {"member": "Y_Zr", "note": "Its own record has further notes. DD-r²SCAN's rests on an extended curve.", "HSE06": 0.09, "DD-r²SCAN": 0.02, "HISS": 0.03}, {"member": "La_Zr", "note": "Its own record has further notes. HSE06's and DD-r²SCAN's rest on an extended curve.", "HSE06": 0.07, "DD-r²SCAN": 0.01, "HISS": 0.02}], "agreement": {"margin": 0.03, "all methods": {"on_each_member's_sign": {"agree": 0, "disagree": 0, "too_close_to_tell": 3}, "on_each_pair's_order": {"agree": 0, "disagree": 0, "too_close_to_tell": 3}}, "DD-r²SCAN against HSE06": {"on_each_member's_sign": {"agree": 0, "disagree": 0, "too_close_to_tell": 3}, "on_each_pair's_order": {"agree": 0, "disagree": 0, "too_close_to_tell": 3}, "mean_difference": -0.0633, "mean_absolute_difference_as_percent_of_the_mean_size": 79.2, "mean_absolute_difference_in_changes_between_members_as_percent_of_their_mean_size": null}, "HISS against HSE06": {"on_each_member's_sign": {"agree": 0, "disagree": 0, "too_close_to_tell": 3}, "on_each_pair's_order": {"agree": 0, "disagree": 0, "too_close_to_tell": 3}, "mean_difference": -0.0567, "mean_absolute_difference_as_percent_of_the_mean_size": 70.8, "mean_absolute_difference_in_changes_between_members_as_percent_of_their_mean_size": null}}}]}